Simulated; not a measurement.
{"step": "CH3OH* → CH2OH* + H*", "face": "ZrSi₂(021)", "about": "Part of a network of reactions for the thermal atomic layer deposition of ZrSi2 on itself. The slab was cut from the crystal at rev-vdW-DF2's lattice (a = 3.698, b = 14.789, c = 3.674 Å), and is 8.9 Å thick, with its lowest 56% of atoms held and Si outermost. In rev-vdW-DF2 it had the lowest surface energy, by only 2.8%, of 36 endings of 9 low-index faces that aren't polar, each in its smallest cell, at chemical potentials midway between those of the film's equilibria with its two neighbouring solids. In rev-vdW-DF2's tests of this slab with Cl, CO and an adatom, a finer k-mesh than the energies' moved an energy of adsorption by up to 0.02 eV (1.3%), a wider cell (where the site was the same) by 0.03 eV (2.3%), and more held layers by 0.10 eV (7.1%), where the percentages are of those energies' mean size. By rev-vdW-DF2's static energies this ending would take up more Si even at the film's Si-poor limit, so a lone fragment here binds to a face that would probably be partly covered.", "method": "Plane-wave PAW DFT in our DFT code. rev-vdW-DF2 made the structures and vibrations, from starts that learned potentials proposed, and r²SCAN+rVV10, optB88-vdW and RPBE are single points on those structures. optB88-vdW is close kin to rev-vdW-DF2, so their agreement shows little, and RPBE has no dispersion, so it binds large fragments too weakly. A star marks what is adsorbed. Each fragment is alone in its cell on a clean face, where a film that grows is crowded and rough. Energies are electronic, with no zero-point energy unless they say so. The slab is Zr18Si36, with its lowest 30 atoms held, in a cell of 0.92 nm² by 25 Å, with a dipole correction. Its k-mesh is 2×2 shifted for structures and 3×3 for energies, which are extrapolated from a Gaussian smearing of 0.2 eV. Each energy had a search for lower electronic states. rev-vdW-DF2's also tested for a magnet, and the other methods have spin only where it found one. Wavenumbers are with the slab held still, so by the reduced mass the stretch of a bond to one of its atoms is too low, by up to about half where that atom is much the lighter. Reactants and products are each at their lowest found, and apart, from runs that aren't among those timed here. Free molecules and solids were relaxed in rev-vdW-DF2 too, in cells and meshes of their own, and each method has one cutoff for them and the slab. Atoms count as bonded within 1.22 times the sum of their covalent radii plus 0.1 Å, and hollows of different stacking aren't told apart.", "search": "The learned potential PET-MAD began 18 scans and 40 guesses with the bonds half made, and refined the lowest, which it also tried at 24 other places. Another learned potential climbed from 32 copies of the lowest tops. DFT tried 4 of the lowest paths, and a lower one may exist. Moves between sites and conformers are taken to be faster than the step. One calculator jumped between all these structures, which is the likely cause of any warning on its trajectory's energy.", "known_errors": ["Against 15 barriers of small molecules on Ru, Rh, Ir and NiAl, derived from measurements (three are those of functionals that match molecular beams, one of them RPBE), the mean absolute error was 0.41 eV (46% of the mean size) in rev-vdW-DF2, 0.50 (55%) in r²SCAN+rVV10, 0.35 (39%) in optB88-vdW and 0.16 (18%) in RPBE. On average rev-vdW-DF2 put the 7 from the gas 0.56 eV (77%) too low, the 5 splittings on the surface 0.29 eV (31%) too low and the 3 recombinations 0.28 eV (22%) too high. In rev-vdW-DF2, 29 differences between them of over 0.2 eV (0.87 on average) were 58% off, and 86% had the right sign. So rev-vdW-DF2 missed our pass mark (0.2 eV and 25%, with differences under 50% off and 85% right in sign). RPBE met it. Trends between faces are barely tested. No measured case had a halogen, a precursor or a large ligand, or was on Mo or a silicide.", "A random 162 steps were searched again on PET-MAD alone, about three times as hard and from another seed. In rev-vdW-DF2 its top was over 0.1 eV lower (about 14% of a typical barrier) in 24, and that much higher in 11. Only 10 of the lower ones were converged saddles that lead to the products, and those were at most 0.5 eV lower.", "As a test of the program alone, VASP made r²SCAN+rVV10 single points on the same structures for 1099 steps of smaller fragments without spin. Its barriers differed from our DFT code's by a mean 0.004 eV (0.6% of their mean size), and by at most 0.03."], "outcome": "The top is a saddle that was converged on DFT's forces, with a negative curvature along its mode. DFT relaxations from its two sides gave the structures before and after it. Those could stop at 0.05 eV/Å, so either may be a shelf and no true minimum.", "top_above_the_reactants_eV": {"rev-vdW-DF2": 1.43, "r²SCAN+rVV10": 1.47, "optB88-vdW": 1.53, "RPBE": 1.68, "range": "0.25 eV, 16% of their mean size (0.10 eV without RPBE)"}, "top_above_the_free_molecule_eV": {"rev-vdW-DF2": 0.69, "r²SCAN+rVV10": 0.66, "optB88-vdW": 0.76, "RPBE": 1.5, "range": "0.84 eV, 93% of their mean size (0.10 eV without RPBE)", "signs": "agree"}, "reaction_energy_eV": {"rev-vdW-DF2": -0.69, "r²SCAN+rVV10": -0.84, "optB88-vdW": -0.64, "RPBE": -0.47, "range": "0.37 eV, 56% of their mean size (0.20 eV without RPBE)", "signs": "agree"}, "rates": {"about": "By transition-state theory, at kT/h over the highest in free energy of the top and the two sides, with no tunnelling, diffusion or count of equivalent paths. Where two fragments meet, a constant is per site, and is to be multiplied by both coverages. The adsorbate's atoms vibrate harmonically on a rigid slab, with imaginary modes and those under 50 cm⁻¹ raised to that, which understates the entropy of what is loosely bound.", "°C": [200, 300, 400], "forward": {"rev-vdW-DF2_zero_point_change_to_the_top_eV": -0.19, "rev-vdW-DF2_prefactor_over_the_top_at_300_°C_per_s": "5.4e+11", "log10_rate_constant_per_s": {"rev-vdW-DF2": [-1.5, 0.8, 2.5], "r²SCAN+rVV10": [-1.9, 0.5, 2.2], "optB88-vdW": [-2.6, -0.1, 1.7], "RPBE": [-4.2, -1.4, 0.6], "range": [2.7, 2.2, 1.9], "range_without_RPBE": [1.1, 0.9, 0.8]}}, "backward": {"rev-vdW-DF2_zero_point_change_to_the_top_eV": -0.08, "rev-vdW-DF2_prefactor_over_the_top_at_300_°C_per_s": "6.3e+12", "log10_rate_constant_per_s": {"rev-vdW-DF2": [-8.9, -5.1, -2.4], "r²SCAN+rVV10": [-11.0, -6.8, -3.8], "optB88-vdW": [-9.5, -5.6, -2.8], "RPBE": [-9.3, -5.4, -2.7], "range": [2.1, 1.7, 1.4], "range_without_RPBE": [2.1, 1.7, 1.4]}}, "from_the_gas": {"about": "Of an ideal gas that is trapped at every collision, and then either leaves or takes this step, on 15 sites a nm².", "collisions_per_site_and_s_at_10_Pa": [14000.0, 13000.0, 12000.0], "log10_chance_per_collision": {"rev-vdW-DF2": [-10.4, -9.2, -8.4], "r²SCAN+rVV10": [-10.1, -9.1, -8.3], "optB88-vdW": [-11.1, -9.9, -9.0], "RPBE": [-19.0, -16.4, -14.5], "range": [8.9, 7.3, 6.2], "range_without_RPBE": [1.0, 0.8, 0.7]}}}, "in_rev-vdW-DF2": {"apart": {"CH3OH*": "O to 1 Zr", "CH2OH*": "C to 1 Si; O to 1 Zr", "H*": "H to 1 Si and 1 Zr"}, "along_the_path": {"before": {"eV_against_the_top_on_the_structures_mesh": -1.08, "parting_C1–H2_Å": 1.1, "bonded": "O to 1 Si"}, "top": {"eV_against_the_top_on_the_structures_mesh": 0.0, "parting_C1–H2_Å": 1.65, "bonded": "C to 1 Zr; H to 1 Si and 1 Zr; O to 1 Si"}, "after": {"eV_against_the_top_on_the_structures_mesh": -0.47, "parting_C1–H2_Å": 2.71, "bonded": "C to 1 Zr; H to 1 Si and 2 Zr; O to 1 Si"}}, "at_the_top": {"bonds_to_the_slab_Å": {"C1–Zr(s)": [2.5], "H2–Si(s)": [1.8], "H2–Zr(s)": [2.03], "O5–Si(s)": [1.93]}, "own_bonds_Å": {"C1–H3": 1.1, "C1–H4": 1.1, "C1–O5": 1.5, "O5–H6": 1.0}, "bader_charge_e": -0.74, "bader_charges_e": {"C1": 0.04, "H2": -0.24, "H3": 0.04, "H4": 0.05, "O5": -1.18, "H6": 0.55}, "work_function_eV": {"clean": 4.95, "with_it": 4.41}, "d_band_centre_of_the_bonded_atoms_when_clean_eV": 1.3, "largest_move_of_a_slab_atom_Å": 0.31, "wavenumbers_cm-1": "906i 121 148 231 305 333 570 706 726 806 1063 1149 1264 1358 1429 2933 3005 3127", "structure_Å": "C1 0.00 0.00 1.25; H2 -1.49 -0.15 0.54; H3 -0.55 -0.22 2.17; H4 0.57 0.93 1.41; O5 1.05 -1.07 1.14; H6 0.59 -1.96 1.15; Zr(s) -0.60 0.68 -1.08; Si(s) -3.17 0.19 0.01; Si(s) 1.72 -0.93 -0.67"}}, "notes": ["No barrier was sought between the gas and its adsorbed state."], "run_times": ["a search for a fragment's poses with the learned potential PET-MAD (60 atoms): 188 s on 16 vCPUs (Intel Xeon).", "a search for a step's saddles with the learned potential PET-MAD (60 atoms): 660 s on 16 vCPUs (AMD EPYC).", "rev-vdW-DF2 search for a saddle and its ends in our DFT code, with the learned potential PET-MAD choosing the steps, 2 runs (60 atoms): 256 to 367 s each on 16 vCPUs (AMD EPYC, Intel Xeon).", "rev-vdW-DF2 relaxation of a slab in our DFT code (54 atoms): 18 s on 16 vCPUs (AMD EPYC).", "rev-vdW-DF2 single point on a slab in our DFT code, with a search for lower electronic states, 3 runs (54 to 60 atoms): 11 to 120 s each on 16 vCPUs (AMD EPYC).", "r²SCAN+rVV10 single point on a slab in our DFT code, with a search for lower electronic states, 2 runs (54 to 60 atoms): 66 to 105 s each on 16 vCPUs (AMD EPYC, Intel Xeon).", "optB88-vdW single point on a slab in our DFT code, with a search for lower electronic states, 2 runs (54 to 60 atoms): 33 to 50 s each on 16 vCPUs (AMD EPYC, Intel Xeon).", "RPBE single point on a slab in our DFT code, with a search for lower electronic states, 2 runs (54 to 60 atoms): 16 to 29 s each on 16 vCPUs (AMD EPYC, Intel Xeon).", "searches for saddles and their ends with a learned potential, and not DFT (60 atoms): 36 s on one shared H100.", "rev-vdW-DF2 force constants of an adsorbate by finite differences in our DFT code (60 atoms): 565 s on 16 vCPUs (AMD EPYC)."]}